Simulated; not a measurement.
{"formula": "Pa2CmO6", "space_group": "P-3m1", "property": "band gap", "method": {"name": "HSE06, without phonons or spin–orbit coupling", "program": "The DFT code, with its own PAW data", "known_error": "In our tests on four magnetic dioxides of actinides, HSE06 missed the measured gap by 0.3 eV on average."}, "notes": ["HSE06 with spin–orbit coupling isn't set up here for magnets.", "Spin–orbit coupling, which is left out, splits a partly filled f shell, and may change this gap markedly.", "The remaining notes are on the crystal's structure and ground state.", "Nearly all the compounds of Cm from which the hull is built are copies of like elements' compounds, so a missing competing phase is likelier than usual.", "Few compounds of Pa have been made, so a missing competing phase is likelier than usual.", "A partly filled 5f shell has several states in r²SCAN, and a calculation can end in one that is up to 0.1 eV per atom above the lowest, with another gap and another ranking of the magnetic orders.", "r²SCAN can give a metal moments that are too large, or that the real one lacks, and can choose the wrong order."], "caution": "The crystal's structure or ground state is in some doubt; see the notes after the results.", "values": {"band_gap_eV": 0.17, "gap_type": null, "least_direct_gap_eV": null, "band_gap_with_spin_orbit_eV": null}, "structure": {"cell": {"a": 3.89, "c": 9.399}, "sites": [["Pa", "2d", "1/3", "2/3", 0.3317], ["Cm", "1a", 0, 0, 0], ["O", "2c", 0, 0, 0.2664], ["O", "2d", "1/3", "2/3", 0.0996], ["O", "2d", "1/3", "2/3", 0.5816]], "relaxed_in": "r²SCAN", "starting_structure": "a guess, made by putting other elements into another crystal's structure, with its cell estimated from like compounds, by learned potentials and a fit to DFT's volumes"}, "ground_state": {"method": "r²SCAN", "program": "dft", "energy_above_hull_meV_per_atom": 6, "band_gap_eV": 0.0, "band_gap_with_spin_orbit_eV": 0.0, "magnetic_order": "ferrimagnetic"}, "notes_on_the_results": {"notes": ["By itself the majority spin has a gap of 0.17 eV, and the minority spin one of 3.78.", "The band edges were sought over the whole zone, but the least direct gap wasn't.", "HSE06's state is the lowest that the DFT code found in a search among other orbitals, spin states and valences, in the ground state's cell and magnetic order.", "It lies 0.3 meV per atom below the state that HSE06 reaches without a search, which has no gap.", "So the result hangs on a very small difference in energy.", "Atoms of Pa whose moments are alike in size in r²SCAN, at about 0.38 μB, have from 0.21 to 0.63 μB in it.", "Its electrons have less symmetry than the structure, which wasn't relaxed in that state.", "A distortion would probably widen the gap.", "The search can miss a lower state, and doesn't try orders of the charges or orbitals that need a larger cell.", "The gap is from a k-mesh of 72 points, and changes by under 1% on one of 192.", "The remaining notes are on the crystal's structure and ground state.", "The ground state's moments on protactinium are the spins alone, without the orbital moments that spin–orbit coupling brings. The real moments on protactinium, and their order, may be quite different, or they may vanish.", "A distortion to a lower symmetry strains the crystal by up to 0.5% and shifts atoms by up to 0.01 Å, which is averaged out in the structure that is given.", "r²SCAN puts the filled 5f levels of protactinium too high and the empty ones too low, which can close a gap, and then makes its magnetic order unreliable. Such salts are usually insulators, so the real crystal may well have a gap."]}, "run_times": {"this_property": ["HSE06 single point (18 atoms, 72 k-points, spin-polarised): 5.0 min on 16 vCPUs (Intel Xeon).", "HSE06 search for a lower state of the electrons (18 atoms, 72 k-points, spin-polarised): 83 min on 16 vCPUs (Intel Xeon).", "HSE06 single point with a search for the band edges (18 atoms, 72 k-points, spin-polarised): 2.7 min on 16 vCPUs (Intel Xeon).", "HSE06 single point with a search for the band edges, on a denser k-mesh (18 atoms, 192 k-points, spin-polarised): 14 min on 16 vCPUs (Intel Xeon).", "Together these used 28 vCPU-hours."]}}